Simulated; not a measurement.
{"formula": "Zr2Be17", "space_group": "R-3m", "property": "electric field gradients and quadrupole couplings", "method": {"name": "r²SCAN", "program": "dft", "known_error": "In our tests on 74 crystals, 83 quadrupole couplings of various elements lay typically 10% from the measured ones, and within 25% four times in five, though small ones can be far off."}, "notes": ["The gradients are for atoms at rest. Vzz is the tensor's principal value of largest size. A coupling is the size of eQVzz/h, for the isotope's tabulated quadrupole moment Q (Stone, IAEA, INDC(NDS)-0833, 2021). A site's number counts its element's sites in the structure's order."], "caution": "Some of these results are doubtful; see the notes after them.", "values": {"sites": {"Zr": {"Vzz_1e21_V_per_m2": -1.69, "asymmetry": 0.0, "isotope": "91Zr", "quadrupole_coupling_size_MHz": 7.19, "highest_NQR_line_MHz": 2.16}, "Be1": {"Vzz_1e21_V_per_m2": -0.23, "asymmetry": 0.0, "Vzz_axis": "along c (towards a neighbouring Be)", "isotope": "9Be", "quadrupole_coupling_size_MHz": 0.289, "highest_NQR_line_MHz": 0.144}, "Be2": {"Vzz_1e21_V_per_m2": -0.13, "asymmetry": 0.7, "Vzz_axis": "at 44° to its shortest bond (to Be)", "isotope": "9Be", "quadrupole_coupling_size_MHz": 0.167, "highest_NQR_line_MHz": 0.09}, "Be3": {"Vzz_1e21_V_per_m2": -0.29, "asymmetry": 0.71, "Vzz_axis": "at 53° to its shortest bond (to Be)", "isotope": "9Be", "quadrupole_coupling_size_MHz": 0.373, "highest_NQR_line_MHz": 0.202}, "Be4": {"Vzz_1e21_V_per_m2": 0.1, "asymmetry": 0.57, "Vzz_axis": "at 83° to its shortest bond (to Be)", "isotope": "9Be", "quadrupole_coupling_size_MHz": 0.128, "highest_NQR_line_MHz": 0.067}}}, "structure": {"cell": {"a": 7.51, "c": 10.975}, "sites": [["Zr", "6c", 0, 0, 0.3374], ["Be", "6c", 0, 0, 0.0963], ["Be", "9d", 0.5, 0, 0.5], ["Be", "18f", 0.2867, 0, 0], ["Be", "18h", 0.166, 0.834, 0.4911]], "relaxed_in": "r²SCAN", "starting_structure": "a calculated one from the Materials Project"}, "ground_state": {"method": "r²SCAN", "program": "dft", "energy_above_hull_meV_per_atom": 0, "magnetic_order": "none"}, "notes_on_the_results": {"notes": ["At Zr, a coarser mesh of k-points may change the gradient by up to a quarter, or by 0.04 × 10²¹ V/m² where it is small."]}, "run_times": {"this_property": ["r²SCAN single point with electric field gradients, 2 runs (19 atoms): 5 s (9×9×9 k-mesh) and 8 s (11×11×11 k-mesh) on 16 vCPUs (AMD EPYC)."]}}